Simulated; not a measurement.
{"series": "on bare Cu(111): TaL₅ dissociates at its bond to L", "what_changes": "the ligand L", "about": "These values are gathered from the members' own records, and the series may have further members that aren't given here. A pair of members is compared in the methods that have both. The methods disagree on it if two put it in opposite orders, each by more than any stated margin, and it's otherwise too close to tell if one is within that margin. Signs are counted likewise. A percentage is null where the mean size is within the margin. Agreement between methods doesn't show that they're right.", "quantities": [{"quantity": "the barrier from the lowest earlier minimum on the surface to the saddle, in eV", "methods_and_checks": ["Plane-wave PAW DFT on slabs in the DFT code, with no zero-point terms. A learned potential proposed the structures, r²SCAN+rVV10 converged them, and any other method is a single point on those. This sort of step missed our check against measurements. Against 10 barriers from the gas to the dissociation of H₂, CH₄ and NH₃ on elemental metals, derived from experiments, r²SCAN+rVV10 was off by 0.34 eV on average (55% of their mean size), and too low in 9. Of 24 differences over 0.3 eV between those cases, r²SCAN+rVV10 had the right sign in 24, and was off by 0.26 eV (35%) on average. Most of the references are for a rigid face, where ours relaxes. That of H₂ on Ru is on the way in from the gas, where ours is a later saddle. No precursor was checked. RPBE has no dispersion term, so can put a state that dispersion binds, as it does a large adsorbed molecule, far too high. The methods' agreement is therefore also counted without it."], "members": [{"member": "Cl", "r²SCAN+rVV10": 0.2, "rev-vdW-DF2": 0.23, "RPBE": 0.21}, {"member": "NMe₂", "note": "Its own record lists a doubt.", "r²SCAN+rVV10": 1.22, "rev-vdW-DF2": 1.38, "RPBE": 2.53}], "agreement": {"margin": 0.03, "all methods but RPBE": {"on_each_member's_sign": {"agree": 2, "disagree": 0}, "on_each_pair's_order": {"agree": 1, "disagree": 0}}, "all methods": {"on_each_member's_sign": {"agree": 2, "disagree": 0}, "on_each_pair's_order": {"agree": 1, "disagree": 0}}, "rev-vdW-DF2 against r²SCAN+rVV10": {"on_each_member's_sign": {"agree": 2, "disagree": 0}, "on_each_pair's_order": {"agree": 1, "disagree": 0}, "mean_difference": 0.095, "mean_absolute_difference_as_percent_of_the_mean_size": 13.4, "mean_absolute_difference_in_changes_between_members_as_percent_of_their_mean_size": 12.7}, "RPBE against r²SCAN+rVV10": {"on_each_member's_sign": {"agree": 2, "disagree": 0}, "on_each_pair's_order": {"agree": 1, "disagree": 0}, "mean_difference": 0.66, "mean_absolute_difference_as_percent_of_the_mean_size": 93.0, "mean_absolute_difference_in_changes_between_members_as_percent_of_their_mean_size": 127.5}}}, {"quantity": "the largest rise on the whole way from the reactants to the products, any desorption included, in eV", "methods_and_checks": ["Plane-wave PAW DFT on slabs in the DFT code, with no zero-point terms. A learned potential proposed the structures, r²SCAN+rVV10 converged them, and any other method is a single point on those. This sort of step missed our check against measurements. Against 10 barriers from the gas to the dissociation of H₂, CH₄ and NH₃ on elemental metals, derived from experiments, r²SCAN+rVV10 was off by 0.34 eV on average (55% of their mean size), and too low in 9. Of 24 differences over 0.3 eV between those cases, r²SCAN+rVV10 had the right sign in 24, and was off by 0.26 eV (35%) on average. Most of the references are for a rigid face, where ours relaxes. That of H₂ on Ru is on the way in from the gas, where ours is a later saddle. No precursor was checked. RPBE has no dispersion term, so can put a state that dispersion binds, as it does a large adsorbed molecule, far too high. The methods' agreement is therefore also counted without it."], "members": [{"member": "Cl", "r²SCAN+rVV10": 0.2, "rev-vdW-DF2": 0.23, "RPBE": 1.12}, {"member": "NMe₂", "note": "Its own record lists a doubt.", "r²SCAN+rVV10": 1.22, "rev-vdW-DF2": 1.38, "RPBE": 3.31}], "agreement": {"margin": 0.03, "all methods but RPBE": {"on_each_member's_sign": {"agree": 2, "disagree": 0}, "on_each_pair's_order": {"agree": 1, "disagree": 0}}, "all methods": {"on_each_member's_sign": {"agree": 2, "disagree": 0}, "on_each_pair's_order": {"agree": 1, "disagree": 0}}, "rev-vdW-DF2 against r²SCAN+rVV10": {"on_each_member's_sign": {"agree": 2, "disagree": 0}, "on_each_pair's_order": {"agree": 1, "disagree": 0}, "mean_difference": 0.095, "mean_absolute_difference_as_percent_of_the_mean_size": 13.4, "mean_absolute_difference_in_changes_between_members_as_percent_of_their_mean_size": 12.7}, "RPBE against r²SCAN+rVV10": {"on_each_member's_sign": {"agree": 2, "disagree": 0}, "on_each_pair's_order": {"agree": 1, "disagree": 0}, "mean_difference": 1.5, "mean_absolute_difference_as_percent_of_the_mean_size": 212.0, "mean_absolute_difference_in_changes_between_members_as_percent_of_their_mean_size": 114.7}}}, {"quantity": "the saddle's energy from the gas, in eV", "methods_and_checks": ["Plane-wave PAW DFT on slabs in the DFT code, with no zero-point terms. A learned potential proposed the structures, r²SCAN+rVV10 converged them, and any other method is a single point on those. This sort of step missed our check against measurements. Against 10 barriers from the gas to the dissociation of H₂, CH₄ and NH₃ on elemental metals, derived from experiments, r²SCAN+rVV10 was off by 0.34 eV on average (55% of their mean size), and too low in 9. Of 24 differences over 0.3 eV between those cases, r²SCAN+rVV10 had the right sign in 24, and was off by 0.26 eV (35%) on average. Most of the references are for a rigid face, where ours relaxes. That of H₂ on Ru is on the way in from the gas, where ours is a later saddle. No precursor was checked. RPBE has no dispersion term, so can put a state that dispersion binds, as it does a large adsorbed molecule, far too high. The methods' agreement is therefore also counted without it."], "members": [{"member": "Cl", "r²SCAN+rVV10": -1.41, "rev-vdW-DF2": -0.76, "RPBE": 1.12}, {"member": "NMe₂", "note": "Its own record lists a doubt.", "r²SCAN+rVV10": -0.1, "rev-vdW-DF2": 0.36, "RPBE": 3.31}], "agreement": {"margin": 0.03, "all methods but RPBE": {"on_each_member's_sign": {"agree": 1, "disagree": 1}, "on_each_pair's_order": {"agree": 1, "disagree": 0}}, "all methods": {"on_each_member's_sign": {"agree": 0, "disagree": 2}, "on_each_pair's_order": {"agree": 1, "disagree": 0}}, "rev-vdW-DF2 against r²SCAN+rVV10": {"on_each_member's_sign": {"agree": 1, "disagree": 1}, "on_each_pair's_order": {"agree": 1, "disagree": 0}, "mean_difference": 0.555, "mean_absolute_difference_as_percent_of_the_mean_size": 73.5, "mean_absolute_difference_in_changes_between_members_as_percent_of_their_mean_size": 14.5}, "RPBE against r²SCAN+rVV10": {"on_each_member's_sign": {"agree": 0, "disagree": 2}, "on_each_pair's_order": {"agree": 1, "disagree": 0}, "mean_difference": 2.97, "mean_absolute_difference_as_percent_of_the_mean_size": 393.4, "mean_absolute_difference_in_changes_between_members_as_percent_of_their_mean_size": 67.2}}}, {"quantity": "the adsorption energy, in eV", "methods_and_checks": ["Plane-wave PAW DFT on slabs in the DFT code, with no zero-point terms. A learned potential proposed the structures, r²SCAN+rVV10 converged them, and any other method is a single point on those. This sort of step missed our check against measurements. Against 10 barriers from the gas to the dissociation of H₂, CH₄ and NH₃ on elemental metals, derived from experiments, r²SCAN+rVV10 was off by 0.34 eV on average (55% of their mean size), and too low in 9. Of 24 differences over 0.3 eV between those cases, r²SCAN+rVV10 had the right sign in 24, and was off by 0.26 eV (35%) on average. Most of the references are for a rigid face, where ours relaxes. That of H₂ on Ru is on the way in from the gas, where ours is a later saddle. No precursor was checked. RPBE has no dispersion term, so can put a state that dispersion binds, as it does a large adsorbed molecule, far too high. The methods' agreement is therefore also counted without it."], "members": [{"member": "Cl", "r²SCAN+rVV10": -1.61, "rev-vdW-DF2": -0.99, "RPBE": 0.91}, {"member": "NMe₂", "note": "Its own record lists a doubt.", "r²SCAN+rVV10": -1.31, "rev-vdW-DF2": -1.02, "RPBE": 0.78}], "agreement": {"margin": 0.03, "all methods but RPBE": {"on_each_member's_sign": {"agree": 2, "disagree": 0}, "on_each_pair's_order": {"agree": 0, "disagree": 0, "too_close_to_tell": 1}}, "all methods": {"on_each_member's_sign": {"agree": 0, "disagree": 2}, "on_each_pair's_order": {"agree": 0, "disagree": 1}}, "rev-vdW-DF2 against r²SCAN+rVV10": {"on_each_member's_sign": {"agree": 2, "disagree": 0}, "on_each_pair's_order": {"agree": 0, "disagree": 0, "too_close_to_tell": 1}, "mean_difference": 0.455, "mean_absolute_difference_as_percent_of_the_mean_size": 31.2, "mean_absolute_difference_in_changes_between_members_as_percent_of_their_mean_size": 110.0}, "RPBE against r²SCAN+rVV10": {"on_each_member's_sign": {"agree": 0, "disagree": 2}, "on_each_pair's_order": {"agree": 0, "disagree": 1}, "mean_difference": 2.3, "mean_absolute_difference_as_percent_of_the_mean_size": 157.9, "mean_absolute_difference_in_changes_between_members_as_percent_of_their_mean_size": 143.3}}}, {"quantity": "the reaction energy, in eV", "methods_and_checks": ["Plane-wave PAW DFT on slabs in the DFT code, with no zero-point terms. A learned potential proposed the structures, r²SCAN+rVV10 converged them, and any other method is a single point on those. This sort of step missed our check against measurements. Against 10 barriers from the gas to the dissociation of H₂, CH₄ and NH₃ on elemental metals, derived from experiments, r²SCAN+rVV10 was off by 0.34 eV on average (55% of their mean size), and too low in 9. Of 24 differences over 0.3 eV between those cases, r²SCAN+rVV10 had the right sign in 24, and was off by 0.26 eV (35%) on average. Most of the references are for a rigid face, where ours relaxes. That of H₂ on Ru is on the way in from the gas, where ours is a later saddle. No precursor was checked. RPBE has no dispersion term, so can put a state that dispersion binds, as it does a large adsorbed molecule, far too high. The methods' agreement is therefore also counted without it."], "members": [{"member": "Cl", "r²SCAN+rVV10": -2.04, "rev-vdW-DF2": -1.3, "RPBE": 0.64}, {"member": "NMe₂", "note": "Its own record lists a doubt.", "r²SCAN+rVV10": -0.81, "rev-vdW-DF2": -0.35, "RPBE": 2.28}], "agreement": {"margin": 0.03, "all methods but RPBE": {"on_each_member's_sign": {"agree": 2, "disagree": 0}, "on_each_pair's_order": {"agree": 1, "disagree": 0}}, "all methods": {"on_each_member's_sign": {"agree": 0, "disagree": 2}, "on_each_pair's_order": {"agree": 1, "disagree": 0}}, "rev-vdW-DF2 against r²SCAN+rVV10": {"on_each_member's_sign": {"agree": 2, "disagree": 0}, "on_each_pair's_order": {"agree": 1, "disagree": 0}, "mean_difference": 0.6, "mean_absolute_difference_as_percent_of_the_mean_size": 42.1, "mean_absolute_difference_in_changes_between_members_as_percent_of_their_mean_size": 22.8}, "RPBE against r²SCAN+rVV10": {"on_each_member's_sign": {"agree": 0, "disagree": 2}, "on_each_pair's_order": {"agree": 1, "disagree": 0}, "mean_difference": 2.88, "mean_absolute_difference_as_percent_of_the_mean_size": 202.5, "mean_absolute_difference_in_changes_between_members_as_percent_of_their_mean_size": 33.3}}}]}